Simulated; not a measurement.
{"formula": "FeP2O6", "space_group": "C2/c", "property": "surface energy and band edges", "of": {"face": "(1 1 0)", "termination": "half a plane of Fe, with Fe at 0.33 Å and O at 0.58 Å beneath it as cut"}, "method": {"name": "r²SCAN+U (U = 2.5 eV on Fe) on a slab", "program": "dft"}, "notes": ["The cut leaves half of one plane on each side, and a face that ends in a whole plane can have very different values.", "The cut breaks 13.4 Fe–O (2.03 to 2.20 Å) bonds per nm², for the two new faces together.", "In the slab, the orbitals that have a U started from the crystal's own filling. The free atoms were slightly shaken. The outer ions' other fillings weren't searched, and one may lie lower.", "The slab is bare and stoichiometric. A learned potential (PET-OMat) chose its cut and starting positions, from which r²SCAN+U relaxed it.", "The remaining notes are on the crystal's structure and ground state.", "In our tests on oxides, the gap in r²SCAN with a U missed measured ones by 0.5 eV on average, and was about as often too wide as too narrow.", "r²SCAN+U can choose the wrong magnetic order, or give one to a crystal that really has none."], "caution": "Some of these results are doubtful; see the notes after them.", "structure": {"cell": {"a": 11.972, "b": 8.397, "c": 9.97, "beta": 118.84}, "sites": [["Fe", "4c", 0.25, 0.25, 0], ["Fe", "4e", 0, 0.5501, 0.25], ["P", "8f", 0.0108, 0.2352, 0.4779], ["P", "8f", 0.1942, 0.0056, 0.6974], ["O", "8f", 0.0371, 0.3744, 0.4083], ["O", "8f", 0.0452, 0.2591, 0.9166], ["O", "8f", 0.0777, 0.113, 0.1548], ["O", "8f", 0.1401, 0.1362, 0.5644], ["O", "8f", 0.2029, 0.4197, 0.8187], ["O", "8f", 0.2273, 0.077, 0.8471]], "relaxed_in": "r²SCAN+U (U = 2.5 eV on Fe)", "starting_structure": "a measured one from the Crystallography Open Database", "slab": {"atoms": 144, "thickness_A": 13.1, "surface_cell": {"a": 9.97, "b": 14.07, "gamma": 107.3}}}, "values": {"surface_energy_J_per_m2": null, "ionisation_energy_eV": null, "electron_affinity_eV": null}, "ground_state": {"method": "r²SCAN+U", "program": "dft", "energy_above_hull_meV_per_atom": 0, "magnetic_order": "antiferromagnetic"}, "notes_on_the_results": {"notes": ["Those differ slightly, which adds to the error of any difference between the runs, and can by itself fail a check.", "The slab, or the cell that it's set against, may not have kept the crystal's state of spins and orbitals. So its figures are unreliable, and none is given as a value."], "on_the_method": {"known_error": "None applies, since it gives no value."}}, "run_times": {"this_property": ["The learned potential PET-OMat, first guess at the structure, which DFT may not use (72 atoms): 15 s on 4 vCPUs (AMD EPYC).", "The learned potential PET-OMat, screening and relaxations of candidate slabs, 6 runs: from 12 s (at most 96 atoms) to 23 min (at most 200 atoms, 7 faces) on 16 vCPUs (AMD EPYC), summing to 51 min.", "r²SCAN+U single point, 11 runs (spin-polarised): from 27 s (72 atoms, 18 k-points) to 37 min (216 atoms, 6 k-points, cell with vacuum) on 16 vCPUs (AMD EPYC), summing to 1.9 h.", "r²SCAN+U relaxation in a fixed cell, 5 runs (spin-polarised): from 3.8 min (72 atoms, 18 k-points, 7 steps) to 32 min (144 atoms, 4 k-points, cell with vacuum, 17 steps) on 16 vCPUs (AMD EPYC), summing to 56 min.", "r²SCAN+U relaxation in a fixed cell (144 atoms, 12 k-points, spin-polarised, cell with vacuum, 7 steps): 29 min on 32 vCPUs (AMD EPYC).", "r²SCAN+U relaxation in a fixed cell, with its SCF unconverged, 2 runs (144 atoms, 4 k-points, spin-polarised, cell with vacuum): 22 to 24 min each on 32 vCPUs (AMD EPYC).", "r²SCAN+U relaxation in a fixed cell, 2 runs (144 atoms, 4 k-points, spin-polarised, cell with vacuum): 5.4 h (9 steps) and 6.8 h (33 steps) on 32 vCPUs.", "r²SCAN+U single point with band energies, 2 runs (72 atoms, bands at 1 k-point, spin-polarised): 24 s (8 k-points) and 26 s (12 k-points) on 16 vCPUs (AMD EPYC).", "HSE06 single point with band energies (72 atoms, 8 k-points, bands at 1 k-point, spin-polarised): 2.7 min on 32 vCPUs (AMD EPYC).", "Together these used 491 vCPU-hours.", "These runs were for 4 cuts of its faces together."]}}